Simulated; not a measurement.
{"formula": "BaGa2Sb2", "space_group": "R-3m", "property": "relaxed structure and formation energy", "method": {"name": "r²SCAN+rVV10", "program": "dft"}, "notes": ["A learned potential took the relaxation's first steps, and DFT finished it. No distortion of lower symmetry was looked for, except any that an order of spins or orbitals brings, so the crystal may be unstable against one.", "The values with spin–orbit coupling rest on a further run, with no atom moved. All the others leave it out.", "The hull is built from a list of measured and predicted phases of these elements, in the same method. Most of those were relaxed by a learned potential and then loosely by DFT, which in a few left the potential's cell as it was.", "The formation energy is relative to bcc Ba, α-Ga and rhombohedral Sb.", "Its two gaps alone don't show whether spin–orbit coupling has inverted the bands."], "caution": "Some of these results are doubtful; see the notes after them.", "values": {"formation_energy_eV_per_atom": -0.604, "energy_above_hull_meV_per_atom": 60, "cohesive_energy_eV_per_atom": 3.38, "band_gap_eV": 0.0, "states_at_fermi_level_per_eV_per_atom": 0.006, "unenhanced_sommerfeld_coefficient_mJ_per_K2_per_mol_of_atoms": 0.014, "density_g_per_cm3": 5.62, "volume_Å3_per_atom": 30.73, "magnetic_order": "none", "formation_energy_with_spin_orbit_eV_per_atom": -0.605, "band_gap_with_spin_orbit_eV": 0.05, "dimensions_of_bonding": 3, "is_polar": false, "nearest_neighbours_Å": {"Ga–Ga": 2.43, "Ga–Sb": 2.73, "Ba–Sb": 3.47}, "neighbours": {"Ba": "6 Sb at 3.47 Å [octahedron, angles 79 to 101°]", "Ga": "1 Ga at 2.43 Å and 3 Sb at 2.73 Å", "Sb": "3 Ga at 2.73 Å and 3 Ba at 3.47 Å"}, "lowest_mixture_of_other_formulas": [{"formula": "Ba7Ga4Sb9", "space_group": "Pmmn", "share_of_atoms": 0.485, "formation_energy_eV_per_atom": -0.967, "structure_is_from": "the Materials Project"}, {"formula": "GaSb", "space_group": "F-43m", "share_of_atoms": 0.364, "formation_energy_eV_per_atom": -0.206, "structure_is_from": "the Materials Project"}, {"formula": "BaGa4", "space_group": "I4/mmm", "share_of_atoms": 0.151, "formation_energy_eV_per_atom": -0.527, "structure_is_from": "the Materials Project"}], "energy_above_that_mixture_meV_per_atom": 19}, "measured": ["Measured on BaGa2Sb2 (orthorhombic, Pnma): band gap 0.35 eV (approximate).", "Measured on BaGa2Sb2 (orthorhombic, Pnma): density 5.95 g/cm³ (calculated from X-ray cell).", "Measured on BaGa2Sb2 (Pnma): volume 29.04 Å³/atom (293 K, diffraction)."], "structure": {"cell": {"a": 4.424, "c": 27.201}, "sites": [["Ba", "3a", 0, 0, 0], ["Ga", "6c", 0, 0, 0.4553], ["Sb", "6c", 0, 0, 0.2468]], "relaxed_in": "r²SCAN+rVV10", "before_relaxation": {"source": "a calculated one from the Alexandria database", "space_group": "R-3m", "cell": {"a": 4.494, "c": 27.669}, "sites": [["Ba", "3a", 0, 0, 0], ["Ga", "6c", 0, 0, 0.4551], ["Sb", "6c", 0, 0, 0.2473]]}}, "notes_on_the_results": {"notes": ["The states at the Fermi level are averaged over about 0.1 eV. The mesh of k-points doesn't resolve so few, so they and the Sommerfeld coefficient are only rough.", "The crystal lies 60 meV per atom above another structure of this formula, a measured one (COD 4319982) in space group Pnma. That structure has a formation energy of −0.664 eV per atom and 29.1 Å³ per atom, and is listed with 40 atoms in its primitive cell. On its own mesh of k-points, that structure's gap is 0.3 eV in r²SCAN+rVV10 (a full calculation, which looks between those k-points, may find it up to 1 eV narrower, or closed).", "No moments survive from a start with parallel spins.", "Any gap is under 0.05 eV, as the valence and conduction bands touch or nearly do. They are at most 0.01 eV apart.", "Its bands, in r²SCAN+rVV10, touch or overlap only slightly, and that functional can close a real gap."], "on_the_method": {"known_error": "On compounds with a large volume per atom in our tests, it missed measured formation enthalpies by 0.06 eV per atom and volumes by 1.7% on average. Its competing phases and elements may have used any of our builds. Put on one zero, their energies agreed within 0.13 meV per atom in nine of ten, but about one magnetic run in fifty ended in another state."}}, "run_times": {"relaxation_and_ground_state": ["The learned potential PET-MAD, first guess at the structure, which DFT may not use (5 atoms): 12 s on 4 vCPUs (AMD EPYC).", "r²SCAN+rVV10 single point, 4 runs (5 atoms): from 4 s (100 k-points, spin-polarised, light settings) to 9 s (50 k-points, spin-polarised) on 4 vCPUs, summing to 23 s.", "r²SCAN+rVV10 relaxation (5 atoms, 196 k-points, 5 steps): 14 s on 4 vCPUs (Intel Xeon).", "r²SCAN+rVV10 single point with band energies, 4 runs (5 atoms, 196 k-points): from 6 s (bands at 14 k-points) to 11 s (bands at 88 k-points) on 4 vCPUs, summing to 30 s.", "r²SCAN+rVV10 single point with band energies (5 atoms, 196 k-points, bands at 583 k-points): 9 s on 16 vCPUs (AMD EPYC).", "r²SCAN+rVV10 single point with density of states (5 atoms, 196 k-points, 1,568-point k-mesh for the density of states): 14 s on 4 vCPUs (AMD EPYC).", "r²SCAN+rVV10+SOC single point with density of states (5 atoms, 196 k-points, 1,568-point k-mesh for the density of states): 40 s on 16 vCPUs (AMD EPYC).", "r²SCAN+rVV10+SOC single point with band energies, 2 runs (5 atoms, 196 k-points): 8 s (bands at 10 k-points) and 12 s (with a search for the band edges over many further k-points) on 16 vCPUs (AMD EPYC).", "Together these used 25 vCPU-minutes."]}}